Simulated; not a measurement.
{"formula": "TeSO4", "space_group": "C2/c", "property": "Bader charges", "method": {"name": "r²SCAN+rVV10, with Bader's analysis of the density", "program": "our DFT code", "known_error": "In our tests on over 100 crystals, our DFT code's and VASP's mean charges of an element differed by 0.01 e in the median, and by about 0.3 e at most, in perchlorates, where our DFT code's match a calculation with all the electrons."}, "notes": ["Sites are numbered by element in the order of the structure's list, and are given only where an element's atoms differ by 0.05 e or more.", "A Bader charge is not an oxidation state: in a salt it's usually smaller, and in an alloy it also counts how the atoms share the space.", "Our own script averages the atoms' charges, and gives any maximum of the density on a bond between two like atoms of a non-metal or metalloid to those atoms.", "The values leave out spin–orbit coupling.", "The remaining notes are on the crystal's structure and ground state.", "The gap in r²SCAN+rVV10 is typically 20 to 30% too narrow, by our tests."], "structure": {"cell": {"a": 7.769, "b": 12.045, "c": 5.235, "beta": 113.85}, "sites": [["Te", "4e", 0, 0.0704, 0.25], ["S", "4e", 0, 0.3994, 0.25], ["O", "8f", 0.091, 0.3349, 0.5028], ["O", "8f", 0.1564, 0.0345, 0.6704]], "relaxed_in": "r²SCAN+rVV10", "starting_structure": "a calculated one from the Alexandria database"}, "values": {"mean_charges_e": {"Te": 2.42, "S": 2.48, "O": -1.23}, "charges_of_unlike_sites_e": {"O1": -1.27, "O2": -1.18}, "mean_basin_volumes_Å3": {"Te": 19.2, "S": 13.5, "O": 17.3}}, "ground_state": {"method": "r²SCAN+rVV10", "program": "our DFT code", "energy_above_hull_meV_per_atom": 163, "magnetic_order": "none"}, "notes_on_the_results": {"notes": ["The basins leave out 9% of the cell, where the density is under 0.001 electrons per bohr³.", "The remaining notes are on the crystal's structure and ground state.", "Another structure of this formula, one built by analogy with a form of TeSeO₄, in space group Ima2, whose strongest bonds, judged by their lengths, form a three-dimensional network, lies 72 meV per atom below the crystal."]}, "run_times": {"this_property": ["Our DFT code, r²SCAN+rVV10 single point with Bader charges (12 atoms, 200 k-points): 12 s on 16 vCPUs (AMD EPYC)."]}}